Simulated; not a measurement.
{"material": "amorphous Al₂SiO₅", "defect": "W in place of Al", "method": "These results are calculated by density functional theory, in the hybrid HSE06 unless a key names another functional. The film is modelled by 6 periodic cells, with no surface, which were chosen from 8 for a low energy, a wide gap and few dangling bonds. First the learned potential PET-MAD-S 1.6 quenched them from the melt at about 70 K/ps, with springs to keep hot anions from pairing. r²SCAN then aged each by keeping whichever of over 100 local disturbances lowered it, and r²SCAN+rVV10 relaxed it to zero stress. Plain r²SCAN then relaxed its atoms once more. Each site is a random Al atom of a cell. The film only relaxes about the defect, and isn't melted or annealed with it, so an impurity that was there during growth may be bonded otherwise. Our plane-wave PAW DFT code relaxed each charge at fixed volume and spin, first in r²SCAN (500 eV) from distorted starts and from the neighbouring charges' structures, and then in HSE06 (450 eV) from the best of those, at the k-point (¼, ¼, ¼), with Γ too for the band edges. Spin–orbit coupling and zero-point motion are left out. Charged cells have Kumagai and Oba's correction, and vertical levels that of Gake et al., both in our own code, with the film's dielectric constants from perturbation theory in r²SCAN, at Γ in one to three of its cells.", "known_error": "In our tests, mostly on vacancies, H and main-group guests in oxides and nitrides, a site's thermodynamic level in HSE06 moved by 0.05 eV in VASP at the same structures (root mean square), by 0.2 in a cell four times as large, and by 0.2 with 60% more starts, which moved a mean of six sites by 0.1. Most hardly moved, and a few by 1 eV or more. Those starts moved HSE06's vertical levels by 0.4 eV, and formation energies in both HSE06 and r²SCAN by 0.2, apart from two sites in Si₃N₄. Where we compared them, HSE06's gaps of such cells lay from about 1.5 eV under measured ones (SiO₂ and AlN) to about 1 over (Nb₂O₅), so whether a level near an edge is in a real film's gap isn't settled.", "check_against_measurements": "In HSE06, eleven vertical levels in amorphous oxides were 0.9 eV from measured absorption, photoemission and detrapping energies (root mean square), which misses our bar of 0.6, though an absorption also has the attraction that these leave out. The error in a change was 1.2 eV, against 2.1 for predicting none. HSE06's thermodynamic levels in two silicate glasses failed against redox potentials in melts: under 80% of pairs were in order, and changes were worse than predicting none. A melt compensates each charge and these cells don't, and the errors follow the defect's charge, by about 1 eV for each unit.", "warnings": ["Some of these results are doubtful; see the notes after them."], "definitions": "A level is the Fermi level at which two relaxed charges are equal in energy, whatever barrier lies between them. A vertical level keeps the atoms of its first charge, and has no attraction between electron and hole. Each method's edges are its own highest filled and lowest empty levels of the same cell with nothing added. They can be tail states, and they and the film's own traps can lie on the miscoordinated atoms that a fast quench leaves. U is the level at which a charge gains an electron less that at which it loses one. It is given only at sites where every carrier is on or beside the defect, and the spin on the W changes in both steps with no bond between anions made or broken, so its mean needn't be the difference of the mean levels. A carrier counts as spread if under about half of it lies in a sphere of 15 atoms' volume. So small a cell can't hold a shallow, hydrogen-like state. A state with no unpaired electron is spin-restricted. Each method has its own state of each charge, which is the lowest that it found, except that one with a spread carrier has to be 0.7 eV lower to count, and one with a carrier trapped elsewhere 0.5 eV. Charges that weren't tried can be lower, as the film itself can trap further carriers. A bond is any contact within 0.45 Å of the covalent radii's sum that no third atom bridges at over 80°. Formation energies have the Fermi level at the method's own valence edge, and exchange atoms with bcc W and fcc Al. They leave out what the glass itself gained, where undoing the defect shows a gain. If the W held all the change, its formal valence would be the charge plus 3. An atom's spin or share is that in its Voronoi cell.", "charges_tried": ["+2", "+1", "0", "−1"], "charges_left_out_as_too_large_for_the_cell": ["+3"], "site": "4 of 6", "place_angstrom": [7.74, 8.17, 2.34], "bonds_of_the_Al_that_was_there_in_r2scan": "O at 1.73, O at 1.73, O at 1.77, O at 1.79 Å", "the_host_cells_atoms_by_number_of_bonds_in_r2scan": {"Al": {"4": 18, "5": 10}, "O": {"2": 32, "3": 38}, "Si": {"4": 14}}, "structure_before_relaxing_made_from_the_r2scan_host": {"lattice_angstrom": [[10.926, -0.213, -0.21], [-0.213, 11.129, -0.059], [-0.21, -0.06, 11.373]], "positions_angstrom": {"Al1": [10.0, 1.47, 10.23], "Al2": [3.69, 10.87, 7.32], "Al3": [9.95, 1.62, 2.02], "Al4": [9.82, 5.96, 1.42], "Al5": [5.88, 5.99, 9.34], "Al6": [1.77, 3.12, 2.97], "Al7": [2.98, 7.51, 5.76], "Al8": [1.18, 3.18, 8.48], "Al9": [6.6, 6.09, 1.2], "Al10": [0.77, 9.32, 4.86], "Al11": [3.62, 2.87, 5.67], "Al12": [2.98, 0.71, 4.6], "Al13": [1.22, 1.07, 0.78], "Al14": [10.4, 7.32, 9.22], "Al15": [5.35, 3.77, 0.96], "Al16": [4.93, 5.33, 3.99], "Al17": [-0.33, 4.64, 10.4], "Al18": [6.81, 1.08, 1.18], "Al19": [8.68, 5.69, 7.91], "Al20": [1.74, 6.27, 3.67], "Al21": [2.37, 0.58, 9.77], "Al22": [8.44, 3.48, 0.31], "Al23": [7.26, 8.4, 8.08], "Al24": [7.61, 3.24, 8.7], "Al25": [5.52, 8.25, 11.41], "Al26": [3.51, 3.66, 9.93], "Al27": [5.66, 2.2, 3.63], "O28": [5.34, 9.38, 4.23], "O29": [8.39, 2.62, 10.13], "O30": [2.82, 9.08, 6.75], "O31": [9.15, 1.38, 6.06], "O32": [2.52, 2.31, 9.28], "O33": [1.54, 7.72, 4.74], "O34": [0.38, 2.98, 6.96], "O35": [2.25, 2.08, 1.72], "O36": [2.45, 2.41, 4.42], "O37": [8.39, 6.2, 6.28], "O38": [10.24, 5.56, 8.85], "O39": [7.21, 1.9, 4.26], "O40": [5.42, 5.12, 2.27], "O41": [2.62, 6.77, 0.73], "O42": [5.22, 10.34, 6.67], "O43": [9.47, 3.7, 5.05], "O44": [3.12, 6.6, 7.2], "O45": [8.81, 3.63, 7.47], "O46": [6.91, 8.36, 6.22], "O47": [1.99, 10.75, 8.23], "O48": [2.98, 0.13, 0.08], "O49": [5.92, 7.44, 8.49], "O50": [1.88, 10.49, 4.3], "O51": [1.28, 4.69, 0.01], "O52": [6.09, 6.08, 5.01], "O53": [2.08, 4.69, 8.91], "O54": [3.59, 1.15, 6.25], "O55": [0.25, 9.55, 6.5], "O56": [8.29, 6.78, 1.36], "O57": [5.67, 6.51, 10.99], "O58": [0.54, 6.9, 2.2], "O59": [9.47, 4.91, 2.76], "O60": [1.68, 9.13, 0.89], "O61": [0.85, 8.37, 8.78], "O62": [3.99, 8.98, 11.11], "O63": [0.04, 0.26, 2.01], "O64": [6.2, 10.88, 2.12], "O65": [6.89, 9.19, 10.92], "O66": [9.0, 0.02, 10.45], "O67": [-0.01, 2.99, 3.23], "O68": [3.73, 9.89, 2.17], "O69": [4.34, 0.44, 9.05], "O70": [3.47, 6.31, 4.38], "O71": [5.65, 2.29, 1.85], "O72": [9.34, 0.54, 3.49], "O73": [4.63, 0.71, 3.82], "O74": [8.29, 2.04, 1.42], "O75": [6.45, 0.58, 10.73], "O76": [9.64, 4.75, 0.12], "O77": [10.66, 2.08, 0.48], "O78": [7.29, 4.99, 8.88], "O79": [7.94, 7.64, 3.97], "O80": [6.95, 4.37, 0.49], "O81": [-0.22, 7.35, 11.19], "O82": [8.76, 7.52, 8.55], "O83": [-0.18, 3.1, 9.56], "O84": [0.68, 0.74, 10.4], "O85": [4.88, 2.62, 10.56], "O86": [8.56, 9.61, 1.85], "O87": [3.31, 4.0, 6.83], "O88": [7.45, 10.6, 5.13], "O89": [3.81, 4.4, 0.23], "O90": [4.84, 3.52, 4.49], "O91": [6.32, 2.11, 8.43], "O92": [10.36, 9.16, 3.6], "O93": [4.47, 4.92, 8.95], "O94": [2.35, 4.79, 2.47], "O95": [0.8, 5.05, 4.48], "O96": [7.27, 10.08, 8.53], "O97": [6.11, 7.85, 1.74], "Si98": [10.36, 4.15, 3.81], "Si99": [7.41, 10.44, 10.08], "Si100": [6.18, 9.73, 5.6], "Si101": [4.96, 10.42, 3.03], "Si102": [5.49, 1.43, 9.61], "Si103": [7.39, 6.96, 5.29], "Si104": [1.37, 9.35, 7.61], "Si105": [8.31, 0.87, 4.78], "Si106": [9.75, 2.86, 6.38], "Si107": [3.23, 5.19, 7.86], "Si108": [9.76, 10.24, 2.66], "Si109": [2.5, 5.15, 0.87], "Si110": [3.16, 9.81, 0.66], "Si111": [1.21, 7.61, 0.85], "W112": [7.74, 8.17, 2.34]}}, "gap_in_hse06_ev": 5.76, "gap_in_r2scan_ev": 4.61, "levels": [{"charges": "+2/+1", "above_valence_edge_in_hse06_ev": 2.94, "below_conduction_edge_in_hse06_ev": 2.82, "above_valence_edge_in_r2scan_ev": 2.16}, {"charges": "+1/0", "above_valence_edge_in_hse06_ev": 4.39, "below_conduction_edge_in_hse06_ev": 1.36, "above_valence_edge_in_r2scan_ev": 3.37}, {"charges": "0/−1", "above_valence_edge_in_hse06_ev": 4.39, "below_conduction_edge_in_hse06_ev": 1.36, "above_valence_edge_in_r2scan_ev": 3.68}], "vertical_levels": [{"from_charge": "+2", "to_charge": "+1", "above_valence_edge_in_hse06_ev": 4.59, "below_conduction_edge_in_hse06_ev": 1.16}, {"from_charge": "+1", "to_charge": "+2", "above_valence_edge_in_hse06_ev": 1.52, "below_conduction_edge_in_hse06_ev": 4.24}, {"from_charge": "0", "to_charge": "+1", "above_valence_edge_in_hse06_ev": 1.77, "below_conduction_edge_in_hse06_ev": 3.99}, {"from_charge": "0", "to_charge": "−1", "above_valence_edge_in_hse06_ev": 5.93, "below_conduction_edge_in_hse06_ev": -0.18, "notes_on_hse06": ["Here it lies within the conduction band."]}, {"from_charge": "−1", "to_charge": "0", "above_valence_edge_in_hse06_ev": 2.87, "below_conduction_edge_in_hse06_ev": 2.89}], "u_by_charge_in_hse06_ev": {"+1": 1.46, "0": 0.0}, "states_in_hse06": [{"charge": "+2", "unpaired_electrons": 1, "carriers": "on or beside the defect", "lowest_of_the_charges_tried_at_fermi_levels": "below 2.94 eV", "formation_energy_in_r2scan_ev": 0.79, "correction_included_in_hse06_ev": 1.47, "bonds_of_the_added_W": "O at 1.81, O at 1.81, O at 1.85, O at 1.90, O at 2.53 Å", "atoms_with_most_spin": [{"atom": "W112", "spin": 0.75}], "other_minima": [{"uncorrected_energy_over_this_in_hse06_ev": 0.08, "unpaired_electrons": 1}], "unpaired_electrons_tried_in_either_method": [1], "starts": {"HSE06": 2, "r²SCAN": 9}, "largest_force_ev_per_angstrom": 0.011, "relaxed_positions_of_atoms_that_moved_over_0.15_angstrom": {"Al4": [9.99, 5.98, 1.31], "Al5": [5.9, 5.91, 9.47], "Al25": [5.49, 8.27, 10.57], "O37": [8.28, 6.15, 6.45], "O46": [6.81, 8.31, 6.33], "O49": [5.93, 7.59, 8.9], "O50": [1.66, 10.53, 4.22], "O59": [9.57, 5.12, 2.77], "O62": [3.98, 9.01, 10.88], "O68": [3.88, 9.77, 2.05], "O79": [8.14, 7.59, 4.26], "O86": [8.63, 9.77, 1.81], "O92": [10.21, 9.11, 3.55], "O97": [6.39, 7.69, 2.16], "Si103": [7.31, 6.89, 5.48], "Si108": [9.85, 10.4, 2.71], "W112": [8.09, 8.17, 2.54]}}, {"charge": "+1", "unpaired_electrons": 2, "carriers": "on or beside the defect", "lowest_of_the_charges_tried_at_fermi_levels": "above 2.94 eV and below 4.39 eV", "formation_energy_in_r2scan_ev": 2.94, "correction_included_in_hse06_ev": 0.45, "bonds_of_the_added_W": "O at 1.90, O at 1.92, O at 1.94, O at 2.02, O at 2.38, O at 2.43 Å", "atoms_with_most_spin": [{"atom": "W112", "spin": 1.51}], "other_minima": [{"uncorrected_energy_over_this_in_hse06_ev": 0.28, "unpaired_electrons": 0}], "unpaired_electrons_tried_in_either_method": [0, 2], "starts": {"HSE06": 2, "r²SCAN": 20}, "largest_force_ev_per_angstrom": 0.018, "relaxed_positions_of_atoms_that_moved_over_0.15_angstrom": {"Al13": [1.51, 0.85, 0.86], "Al22": [8.6, 3.41, 0.39], "Al25": [5.52, 8.05, 10.95], "O28": [5.24, 9.37, 4.35], "O46": [6.81, 8.31, 6.34], "O49": [5.93, 7.62, 9.03], "O50": [1.91, 10.5, 4.13], "O55": [0.29, 9.7, 6.39], "O56": [8.17, 6.81, 1.49], "O57": [5.63, 6.23, 10.99], "O61": [0.79, 8.38, 8.61], "O62": [3.99, 8.89, 10.93], "O63": [0.16, 0.45, 2.03], "O64": [6.34, 10.69, 2.27], "O65": [6.93, 9.19, 11.19], "O68": [3.87, 9.84, 2.07], "O74": [8.24, 1.96, 1.57], "O76": [9.54, 4.94, 0.05], "O77": [10.33, 2.48, 0.52], "O78": [7.25, 5.02, 8.7], "O79": [7.73, 7.88, 3.92], "O80": [7.02, 4.25, 0.63], "O81": [-0.16, 7.44, 11.07], "O84": [0.71, 0.85, 10.57], "O86": [8.79, 9.9, 1.62], "O96": [7.27, 10.04, 8.74], "O97": [5.9, 7.76, 1.48], "Si99": [7.45, 10.45, 10.27], "Si108": [9.91, 10.37, 2.65], "Si110": [3.25, 9.69, 0.59], "W112": [7.47, 8.59, 2.13]}}, {"charge": "0", "unpaired_electrons": 1, "carriers": "on or beside the defect", "lowest_of_the_charges_tried_at_fermi_levels": "above 4.39 eV and below 4.39 eV", "formation_energy_in_r2scan_ev": 6.31, "bonds_of_the_added_W": "O at 1.88, O at 1.88, O at 1.92, O at 2.13, O at 2.26, Si at 2.53, O at 2.58 Å", "atoms_with_most_spin": [{"atom": "W112", "spin": 0.8}], "other_minima": [{"uncorrected_energy_over_this_in_hse06_ev": 0.27, "unpaired_electrons": 3}, {"uncorrected_energy_over_this_in_hse06_ev": 0.3, "unpaired_electrons": 1}], "unpaired_electrons_tried_in_either_method": [1, 3], "starts": {"HSE06": 3, "r²SCAN": 18}, "largest_force_ev_per_angstrom": 0.02, "relaxed_positions_of_atoms_that_moved_over_0.15_angstrom": {"Al1": [9.98, 1.62, 10.39], "Al4": [9.64, 6.03, 1.57], "Al6": [1.82, 2.97, 2.92], "Al7": [3.43, 7.73, 5.61], "Al10": [0.95, 9.28, 4.73], "Al12": [3.2, 0.55, 4.53], "Al13": [1.44, 0.71, 0.83], "Al14": [10.48, 7.31, 9.09], "Al16": [5.05, 5.18, 4.03], "Al17": [-0.38, 4.78, 10.46], "Al19": [8.76, 5.65, 7.77], "Al20": [1.92, 6.17, 3.84], "Al22": [8.63, 3.48, 0.44], "Al23": [7.35, 8.42, 8.26], "Al25": [5.5, 8.06, 10.9], "Al27": [5.72, 2.03, 3.62], "O28": [4.82, 8.77, 5.02], "O30": [2.88, 9.22, 6.81], "O31": [9.06, 1.22, 6.12], "O33": [1.86, 7.76, 4.66], "O34": [0.32, 2.84, 7.03], "O36": [2.66, 2.26, 4.29], "O37": [8.55, 6.26, 6.13], "O41": [2.57, 6.77, 0.96], "O42": [5.33, 10.34, 7.06], "O43": [9.49, 3.55, 5.03], "O44": [3.44, 6.66, 7.04], "O46": [6.92, 8.25, 6.47], "O47": [1.89, 10.87, 8.22], "O48": [2.95, 0.0, -0.02], "O49": [5.98, 7.65, 9.04], "O50": [1.95, 10.49, 4.06], "O52": [6.22, 5.96, 5.03], "O53": [2.09, 4.8, 8.73], "O54": [3.71, 1.06, 6.19], "O55": [0.35, 9.63, 6.32], "O56": [8.07, 6.84, 1.65], "O57": [5.64, 6.23, 10.96], "O58": [0.32, 6.99, 2.12], "O59": [9.46, 4.75, 2.73], "O61": [0.83, 8.42, 8.59], "O62": [3.92, 8.82, 10.85], "O64": [6.5, 10.81, 2.02], "O65": [6.84, 9.25, 11.16], "O66": [8.96, 0.16, 10.75], "O67": [0.08, 2.92, 3.34], "O68": [3.95, 9.93, 1.92], "O69": [4.26, 0.55, 9.1], "O70": [3.61, 6.13, 4.37], "O72": [9.34, 0.37, 3.6], "O73": [4.88, 0.39, 3.82], "O74": [8.25, 2.05, 1.6], "O76": [9.53, 5.03, 0.09], "O77": [10.34, 2.53, 0.57], "O78": [7.28, 5.04, 8.67], "O79": [7.6, 7.91, 3.99], "O80": [7.03, 4.27, 0.62], "O81": [-0.05, 7.42, 10.99], "O84": [0.63, 0.86, 10.56], "O86": [8.76, 9.6, 1.72], "O87": [3.3, 4.01, 6.67], "O88": [7.13, 10.45, 5.12], "O90": [4.97, 3.37, 4.51], "O92": [10.48, 9.09, 3.5], "O95": [0.71, 5.16, 4.55], "O96": [7.48, 10.06, 8.76], "O97": [5.82, 7.74, 1.44], "Si99": [7.44, 10.49, 10.29], "Si100": [5.98, 9.54, 5.87], "Si101": [5.23, 10.13, 2.88], "Si105": [8.22, 0.66, 4.84], "Si106": [9.7, 2.71, 6.38], "Si107": [3.28, 5.24, 7.68], "Si110": [3.23, 9.67, 0.51], "W112": [7.21, 8.69, 2.28]}}, {"charge": "−1", "unpaired_electrons": 2, "carriers": "on or beside the defect", "lowest_of_the_charges_tried_at_fermi_levels": "above 4.39 eV", "formation_energy_in_r2scan_ev": 9.99, "correction_included_in_hse06_ev": 0.01, "bonds_of_the_added_W": "O at 1.88, O at 1.90, O at 1.91, O at 2.24, Si at 2.54 Å", "atoms_with_most_spin": [{"atom": "W112", "spin": 1.51}, {"atom": "O86", "spin": 0.1, "from_the_added_atom_angstrom": 1.9, "bonds": "Si at 1.59, W at 1.91 Å"}, {"atom": "O79", "spin": 0.1, "from_the_added_atom_angstrom": 1.9, "bonds": "Si at 1.60, W at 1.90 Å"}], "other_minima": [{"uncorrected_energy_over_this_in_hse06_ev": 0.31, "unpaired_electrons": 2}, {"uncorrected_energy_over_this_in_hse06_ev": 0.49, "unpaired_electrons": 0}], "unpaired_electrons_tried_in_either_method": [0, 2, 4], "starts": {"HSE06": 3, "r²SCAN": 27}, "largest_force_ev_per_angstrom": 0.043, "relaxed_positions_of_atoms_that_moved_over_0.15_angstrom": {"Al1": [10.01, 1.6, 10.38], "Al4": [9.71, 6.01, 1.56], "Al6": [1.79, 2.97, 2.93], "Al7": [3.39, 7.72, 5.59], "Al12": [3.16, 0.58, 4.48], "Al13": [1.42, 0.64, 0.87], "Al15": [5.41, 3.9, 1.01], "Al16": [5.01, 5.21, 4.06], "Al18": [6.74, 1.29, 0.96], "Al22": [8.65, 3.47, 0.43], "Al23": [7.34, 8.44, 8.32], "Al25": [5.55, 8.12, 10.92], "Al27": [5.68, 2.04, 3.56], "O28": [4.83, 8.68, 5.09], "O30": [2.82, 9.22, 6.81], "O31": [8.99, 1.26, 6.15], "O33": [1.8, 7.79, 4.66], "O34": [0.31, 2.82, 7.02], "O35": [2.17, 1.93, 1.67], "O36": [2.61, 2.29, 4.31], "O39": [7.2, 1.72, 4.26], "O41": [2.6, 6.76, 0.91], "O42": [5.28, 10.33, 7.05], "O44": [3.36, 6.64, 7.01], "O46": [6.9, 8.21, 6.55], "O47": [1.86, 10.86, 8.24], "O49": [5.93, 7.65, 9.02], "O50": [1.81, 10.56, 4.12], "O51": [1.39, 4.75, -0.12], "O52": [6.1, 5.88, 5.23], "O53": [2.04, 4.78, 8.68], "O54": [3.68, 1.05, 6.16], "O56": [8.22, 6.87, 1.57], "O57": [5.66, 6.26, 10.99], "O59": [9.46, 4.75, 2.73], "O62": [3.94, 8.84, 10.91], "O64": [5.95, 10.98, 1.5], "O66": [9.01, 0.15, 10.63], "O68": [3.81, 9.73, 2.09], "O69": [4.23, 0.56, 9.05], "O70": [3.54, 6.15, 4.31], "O72": [9.34, 0.4, 3.66], "O73": [4.8, 0.46, 3.73], "O75": [6.48, 0.69, 10.53], "O76": [9.62, 4.98, 0.11], "O77": [10.33, 2.5, 0.57], "O79": [7.66, 7.66, 4.15], "O80": [7.08, 4.34, 0.62], "O81": [-0.09, 7.39, 11.1], "O84": [0.67, 0.84, 10.59], "O88": [7.17, 10.41, 5.22], "O90": [4.95, 3.39, 4.47], "O91": [6.28, 2.2, 8.3], "O92": [10.42, 9.07, 3.49], "O94": [2.25, 4.67, 2.45], "O96": [7.55, 10.13, 8.58], "O97": [5.89, 7.8, 1.43], "Si100": [5.97, 9.49, 5.9], "Si101": [5.24, 10.22, 2.73], "Si102": [5.46, 1.51, 9.5], "Si103": [7.31, 6.88, 5.51], "Si105": [8.18, 0.64, 4.88], "Si106": [9.68, 2.72, 6.4], "Si107": [3.26, 5.23, 7.67], "Si110": [3.25, 9.66, 0.59], "W112": [7.17, 8.58, 2.57]}}], "notes_on_the_results": {"warnings": ["HSE06 often shares a hole between two O in silica, as at five of our six sites of Al there, where spin resonance finds it on one."]}}